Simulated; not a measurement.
{"formula": "Ca2Pd4AgSb3", "space_group": "P-4m2", "property": "orbital make-up of the electronic states", "method": {"name": "r²SCAN, with Löwdin's projections of the states", "program": "our DFT code", "known_error": "In our tests on 61 crystals, our DFT code and VASP agreed within 0.05 eV on a centre and 1 point on a share nine times in ten, but another choice of orbitals often changes a share by 10 to 60% of itself, and typically moves a centre by 0.1 eV, or by 0.3 for an early metal's d and 0.7 for a metal's p."}, "notes": ["Our DFT code projects the states on free atoms' orbitals, made orthogonal by Löwdin's method, and our own script averages over energy, so counts and shares are approximate.", "A shell's centre is the mean energy of the middle 80% of its filled states, over all its element's atoms, and its marks are the means around their 10% and 90% points. Its count includes its share of the bonds, so a formally empty shell has one too.", "Energies are from the Fermi level, and states are counted down to −12 eV, or −17 for Sb 5s and Sb 5p. A shell may have gaps between its marks, so its centre is a mean and needn't be a level. Weight in a distant band can pull a mark far out, and the centre too.", "Densities of states are of both spins, and are converged to about 5%, except beside narrow peaks and in dips. Those at the Fermi level are averaged over about 0.1 eV, so beside a steep edge they take in its tail.", "The rest of the states lies in shells that aren't named, such as most elements' outer s, or in no orbital, as between the atoms. Most metals' empty p shells aren't projected on, so their neighbours' counts and shares take in part of that weight.", "The empty d shell of Ca is projected on for the shares, and not for the counts.", "The d shell of Ca is wide enough to take in part of the neighbours' states, so its weight at the Fermi level can be too high.", "These states are calculated without spin–orbit coupling, which would split Sb 5p."], "values": {"filled_shells": {"Pd 4d": {"electrons_per_atom": 9.4, "centre_eV": -3.22, "lower_mark_eV": -4.9, "upper_mark_eV": -1.7}, "Ag 4d": {"electrons_per_atom": 9.9, "centre_eV": -4.71, "lower_mark_eV": -5.5, "upper_mark_eV": -2.6}, "Sb 5s": {"electrons_per_atom": 1.6, "centre_eV": -9.9, "lower_mark_eV": -10.7, "upper_mark_eV": -4.4}, "Sb 5p": {"electrons_per_atom": 3.8, "centre_eV": -3.33, "lower_mark_eV": -5.4, "upper_mark_eV": -0.5}}, "states_at_the_fermi_level_per_eV_per_atom": 0.45, "mean_states_per_eV_per_atom_in_ranges_from_the_fermi_level": {"−1.5 to 0 eV": 0.53, "−0.3 to 0 eV": 0.5, "0 to 0.3 eV": 0.38, "0 to 1.5 eV": 0.34}, "shares_at_the_fermi_level_percent": {"Sb 5p": 40, "Pd 4d": 29, "Ca 3d": 15, "Sb 5s": 3, "Ag 4d": 1, "the rest": 12}, "states_at_the_fermi_level_per_eV_per_atom_of_its_element": {"Ca 3d": 0.33, "Pd 4d": 0.33, "Ag 4d": 0.06, "Sb 5s": 0.041, "Sb 5p": 0.61}}, "structure": {"cell": {"a": 4.48, "c": 10.876}, "sites": [["Ca", "2g", 0, 0.5, 0.2492], ["Pd", "1a", 0, 0, 0], ["Pd", "1b", 0.5, 0.5, 0], ["Pd", "2g", 0, 0.5, 0.6339], ["Ag", "1c", 0.5, 0.5, 0.5], ["Sb", "1d", 0, 0, 0.5], ["Sb", "2g", 0, 0.5, 0.8675]], "relaxed_in": "r²SCAN", "starting_structure": "a calculated one from the Alexandria database"}, "ground_state": {"method": "r²SCAN", "program": "our DFT code", "energy_above_hull_meV_per_atom": 43, "magnetic_order": "none"}, "notes_on_the_results": {"notes": ["Within 1.5 eV of the Fermi level the density of states, per eV and atom and averaged over about 0.1 eV, is highest (0.64) at −0.85 eV. Within 1.5 eV of the Fermi level it is lowest (0.30) at +0.70 eV."]}, "run_times": {"this_property": ["Our DFT code, r²SCAN single point with density of states, 2 runs (10 atoms, 256 k-points, 1,350-point k-mesh for the density of states): 36 to 37 s each on 16 vCPUs (AMD EPYC).", "Of these, the runs added for the analysis of the shells (methods run: r²SCAN) used 9.6 vCPU-minutes.", "Of these, the runs added for the analysis of the Fermi level (methods run: r²SCAN) used 9.9 vCPU-minutes.", "A calculation may also rest on runs that weren't added for it."]}}